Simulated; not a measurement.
{"formula": "Mg2TaVO6", "space_group": "R3", "property": "magnetic ground state among collinear orders", "method": {"name": "r²SCAN+U (U = 1 eV on V)", "program": "dft", "known_error": "On oxides and halides with a U in our tests, it told rightly whether a magnet has a net moment or is an antiferromagnet in 158 of 184, missed measured ordered moments by 0.3 μB on average, and gave an order to 10 of 11 that really have none. Its competing phases and elements may have used one too. Put on one zero, their energies agreed within 0.13 meV per atom in nine of ten, but about one magnetic run in fifty ended in another state."}, "notes": ["The moments are spins alone, and a site's is that within a sphere whose radius is about 0.4 of its atom's shortest bond.", "The values with spin–orbit coupling rest on a further run, with no atom moved and the spins started along c. All the others leave it out.", "In our tests on oxides, the gap in r²SCAN with a U missed measured ones by 0.5 eV on average, and was about as often too wide as too narrow."], "caution": "Some of these results are doubtful; see the notes after them.", "values": {"magnetic_order": "antiferromagnetic", "kind_of_order_is_decided_in_this_method": true, "net_moment_μB_per_formula_unit": 0.0, "site_moments_μB": {"V": [1.52, -1.52]}, "with_spin_orbit": {"sizes_of_spin_moments_μB": {"V": 1.52}}, "without_it_on_the_same_k_points": {"sizes_of_spin_moments_μB": {"V": 1.52}}, "list_of_orders": [{"order": "the ground state's order (spins opposed in 2/3 of the V–V pairs at 5.14 Å and 1/3 at 5.49 Å)", "energy_meV_per_magnetic_atom": -0.8}, {"order": "spins opposed in 2/3 of the V–V pairs at 5.14 Å and 2/3 at 5.49 Å", "energy_meV_per_magnetic_atom": -0.7}, {"order": "spins opposed in none of the V–V pairs at 5.14 Å and all at 5.49 Å", "energy_meV_per_magnetic_atom": -0.2}, {"order": "parallel spins", "energy_meV_per_magnetic_atom": 0}]}, "structure": {"cell": {"a": 5.14, "c": 13.871}, "sites": [["Mg", "3a", 0, 0, 0], ["Mg", "3a", 0, 0, 0.4962], ["Ta", "3a", 0, 0, 0.207], ["V", "3a", 0, 0, 0.7078], ["O", "9b", 0.0398, 0.3482, 0.2744], ["O", "9b", 0.0426, 0.6855, 0.776]], "relaxed_in": "r²SCAN+U (U = 1 eV on V)", "starting_structure": "a calculated one from the Alexandria database"}, "ground_state": {"method": "r²SCAN+U", "program": "dft", "energy_above_hull_meV_per_atom": 32}, "notes_on_the_results": {"notes": ["By their coarse meshes of k-points, the list's energies can be several meV off.", "The lowest orders that were compared lie within 1 meV per magnetic atom of each other, so in this method the crystal would order only below about 10 K, if at all, unless other pairs of spins couple more strongly.", "Spins are opposed in 2/3 of the V–V pairs at 5.14 Å and in 1/3 at 5.49 Å. The spins form alternating (101) layers, 4.2 Å apart.", "This is the lowest state found from five collinear starts. The list's distances and energies, per V, are from rougher runs with fewer k-points, on the structure relaxed from parallel spins. With the full k-points, and relaxed only where that promised a gain, this state lies 0.8 meV per V below parallel spins. Relaxing this order promised next to no gain, so its structure is the one to which the parallel start relaxed. The list leaves out the state without moments, which lies at +1871.", "The electrons with a U may settle in several states, and this is the lowest that a search found in this cell."]}}